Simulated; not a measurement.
{"formula": "Na4LiVCl8", "space_group": "Cmmm", "property": "effective masses", "method": {"name": "r²SCAN+U without spin–orbit coupling or phonons, as the bare bands' conductivity masses, averaged over each edge's carriers at 300 K", "program": "The DFT code and BoltzTraP2 26.3.1"}, "notes": ["A carrier's mass is the harmonic mean over directions.", "The distance to the next band is the least at one k-point, among the states within 0.1 eV of the edge.", "A density-of-states mass is that of one band with both spins which would hold as many carriers.", "The moments are held in their order, which a real crystal may have lost at 300 K. Another order, even of nearly the same energy, can halve or double a heavy mass.", "Values are capped at 50 mₑ. A heavier mass is only rough, and the interpolation's noise can make it far too light.", "These masses can depend strongly on the U, and with the same U two codes differed by a quarter in one of our tests. Real carriers in such a crystal may hop as small polarons, which are left out.", "Coordinates of k are in the reciprocal axes of the conventional cell.", "The remaining notes are on the crystal's structure and ground state.", "In our tests on five chlorides and bromides, the gap in r²SCAN with a U was up to 1.5 eV too narrow.", "r²SCAN+U can choose the wrong magnetic order, or give one to a crystal that really has none."], "caution": "Some of these results are doubtful; see the notes after them.", "structure": {"cell": {"a": 7.882, "b": 11.053, "c": 7.697}, "sites": [["Na", "8m", 0.25, 0.25, 0.2434], ["Li", "2a", 0, 0, 0], ["V", "2d", 0, 0, 0.5], ["Cl", "4i", 0, 0.2247, 0], ["Cl", "4j", 0, 0.2226, 0.5], ["Cl", "8o", 0.2133, 0, 0.2796]], "relaxed_in": "r²SCAN+U (U = 1 eV on V)", "starting_structure": "a calculated one, made by putting other elements into a structure from the Materials Project or the Crystallography Open Database and relaxing it with the learned potential PET-OMat"}, "values": {"electron_mass_mₑ": 34, "electron_masses_by_direction_mₑ": {"along a": 17, "along c": 34, "along b": "over 50"}, "electron_density_of_states_mass_mₑ": 11, "effective_density_of_conduction_states_at_300_K_per_cm3": 8.8e+20, "conduction_bottom_at": "zone-boundary point k = (0, 1, 0)", "distance_to_the_next_conduction_band_of_its_spin_eV": 1.07, "distance_to_the_conduction_bottom_of_the_other_spin_eV": 1.21, "hole_mass_mₑ": 9.8, "hole_masses_by_direction_mₑ": {"along b": 6.6, "along a": 11, "along c": 16}, "hole_density_of_states_mass_mₑ": 8.4, "effective_density_of_valence_states_at_300_K_per_cm3": 6.1e+20, "valence_top_at": "Γ", "distance_to_the_next_valence_band_of_its_spin_eV": 0.0, "distance_to_the_valence_top_of_the_other_spin_eV": 0.82}, "ground_state": {"method": "r²SCAN+U", "program": "dft", "energy_above_hull_meV_per_atom": 3, "magnetic_order": "ferromagnetic", "kind_of_order_is_decided_in_this_method": false}, "notes_on_the_results": {"notes": ["The conduction band comes within 0.02 eV of its bottom at Γ too.", "Electrons, whose edge lies at the zone-boundary point k = (0, 1, 0): 17.0 mₑ along a, 33.8 along c and 1800 along b, with a harmonic mean of 33.7. Their band comes within 0.02 eV of that edge at Γ, where the gap counts as direct. Their density-of-states mass, that of one band with both spins which would hold as many carriers as all their valleys do, is 10.7 mₑ. At the edge's own wavevector, the next band of its spin lies 1.37 eV higher. Among the states within 0.1 eV of the edge, that vertical distance falls to about 1.07 eV. The other spin's edge lies about 1.21 eV higher.", "The gap of these bands, 1.67 eV, is well under HSE06's, 3.06, but HSE06 can overstate the gaps of such compounds, so either may be the nearer.", "The remaining notes are on the crystal's structure and ground state.", "The magnetic order is undecided, since the lowest states are too close to rank with confidence.", "The gap depends on the order: in r²SCAN+U and on the same k-points, another state, with opposed spins and no net moment, has a gap that is 0.07 eV wider."], "on_the_method": {"known_error": "We have no test on magnets or on bands as narrow as its electrons' and holes', whose masses depend strongly on the functional and the U, and whose real carriers often hop as small polarons."}}, "run_times": {"this_property": ["r²SCAN+U single point with band energies, 5 runs (14 atoms, 144 k-points, spin-polarised): from 13 s (bands at 39 k-points) to 46 s (bands at 320 k-points) on 16 vCPUs (Intel Xeon), summing to 2.5 min.", "BoltzTraP2, band interpolation and Boltzmann transport (14 atoms, 3 bands, 228 irreducible k-points): 5 s on 4 vCPUs (Intel Xeon).", "Together these used 41 vCPU-minutes."]}}